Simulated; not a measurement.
{"formula": "RbPbAuS2", "space_group": "Cmme", "property": "refractive index and optical absorption", "method": {"name": "r²SCAN with spin–orbit coupling, by independent particles, with the shift that would give HSE06's gap without the coupling, and without excitons, local fields or phonons", "program": "dft", "known_error": "In our tests it missed 15 measured gaps of compounds of Tl, Pb or Bi by 0.4 eV on average, mostly too low, and eight refractive indices were 4% too high."}, "notes": ["Each transition is smeared by 0.1 eV, which limits how well an onset is placed.", "The remaining notes are on the crystal's structure and ground state.", "Without spin–orbit coupling, the gap in r²SCAN+rVV10 of a compound of Pb, Bi or Po can be far wider than the real one, as it is in PbTe and Bi₂Te₃.", "With spin–orbit coupling a gap in r²SCAN+rVV10 is usually too narrow, so it needn't be nearer the real one than the gap without."], "caution": "Some of these results are doubtful; see the notes after them.", "values": {"refractive_index_at_long_wavelengths": 2.59, "electronic_permittivity": 6.69, "refractive_index_at_589_nm": 2.94, "refractive_index_at_589_nm_by_polarisation": {"along a": 3.0, "along b": 2.92, "along c": 2.9}, "birefringence_at_long_wavelengths": 0.042, "birefringence_at_589_nm": 0.096, "abbe_number": null, "onset_of_direct_absorption_at_1_per_μm_eV": 1.62, "onset_above_band_gap_eV": 0.95, "onset_of_direct_absorption_at_10_per_μm_eV": 2.58, "direct_absorption_at_589_nm_per_μm": 2.9, "efficiency_of_an_ideal_solar_cell_0.5_μm_thick_by_direct_absorption_percent": 11.9}, "structure": {"cell": {"a": 7.209, "b": 14.897, "c": 5.559}, "sites": [["Rb", "4g", 0, 0.25, 0.2598], ["Pb", "4a", 0.25, 0, 0], ["Au", "4d", 0, 0, 0.5], ["S", "8m", 0, 0.1236, 0.7545]], "relaxed_in": "r²SCAN+rVV10", "starting_structure": "a calculated one from the Alexandria database"}, "ground_state": {"method": "r²SCAN+rVV10", "program": "dft", "energy_above_hull_meV_per_atom": 104, "magnetic_order": "none"}, "notes_on_the_results": {"notes": ["Every transition is moved up by 0.29 eV, which without the coupling would make the least direct gap 1.30 eV, as in HSE06. The coupling narrows r²SCAN's least direct gap by 0.31 eV, to 0.70 eV, which the shift makes 0.99 eV. It narrows r²SCAN's band gap by 0.17 eV, and the same change turns the 0.84 eV in HSE06 into 0.67 eV.", "Direct absorption that is under 1 per μm, but can still matter in a thick piece, begins at the least direct gap of 0.99 eV. The absorption at 589 nm is rough: near that height above the edge, a sum on this k-mesh without the coupling is up to 60% off the converged absorption. The absorption that is given below without the coupling is the converged one.", "Some polarisation reaches 1 per μm at 1.07 eV, and at 1.93 eV all of them do, a spread of 0.85 eV. By axis, it is first reached at 1.63 eV along a, 1.93 eV along b and 1.07 eV along c. In between, the strongest absorption falls back to 1.4 per μm, at 1.45 eV.", "Up to 8 eV, the mean ε₂, smoothed by 0.1 eV, has a peak of 8.2 at 3.9 eV.", "Light of 589 nm lies above the direct gap, so the index there is the real part of a complex one, which we haven't tested and which can change fast with the wavelength. The mean index rises by 0.3083 from 656 to 486 nm, for an Abbe number of 6.3, which doesn't count, since the crystal absorbs at or near those wavelengths.", "Sunlight (AM1.5G) offers 61.1 mA/cm² above the band gap of 0.67 eV, of which a film 500 nm thick on a mirror, with no reflection at its front, absorbs 34.2 by direct transitions. With only the radiative loss of a perfect absorber with that gap, a film's efficiency would be 11.9%. With so indirect a gap a real film also absorbs with a phonon's help, as silicon does, and could be far more efficient.", "Without the coupling, by the same functional and shift, absorption would reach 1 per μm at 2.33 eV, which is 1.49 eV above its band gap of 0.84 eV; at 589 nm the absorption would be 0.63 per μm and the index 2.79; a film's efficiency would be 10.9%."]}, "run_times": {"this_property": ["r²SCAN single point, 2 runs (10 atoms): 6 s (36 k-points) and 17 s (120 k-points) on 4 vCPUs (Intel Xeon).", "r²SCAN single point with band energies (10 atoms, 90 k-points, bands at 79 k-points): 8 s on 16 vCPUs (Intel Xeon).", "r²SCAN single point with band energies (10 atoms, 90 k-points, bands at 15 k-points): 15 s on 4 vCPUs (Intel Xeon).", "HSE06 single point with band energies (10 atoms, 48 k-points, bands at 3 k-points): 22 s on 16 vCPUs (Intel Xeon).", "r²SCAN+SOC single point with band energies (10 atoms, 48 k-points, with a search for the band edges over many further k-points): 19 s on 16 vCPUs (Intel Xeon).", "r²SCAN+SOC ground state and band symmetries (10 atoms, 96 k-points): 80 s on 16 vCPUs (Intel Xeon).", "r²SCAN+SOC single point with independent-particle optics (10 atoms, 90 k-points, 2,430-point k-mesh for the optics, 214 bands): 9.1 min on 16 vCPUs (Intel Xeon).", "r²SCAN single point with independent-particle optics (10 atoms, 90 k-points, 2,430-point k-mesh for the optics, 107 bands): 66 s on 16 vCPUs (Intel Xeon).", "r²SCAN single point with independent-particle optics (10 atoms, 120 k-points, 60-point k-mesh for the optics, 107 bands, k·p interpolation between the k-points): 1.9 min on 4 vCPUs (Intel Xeon).", "Together these used 3.5 vCPU-hours."]}}